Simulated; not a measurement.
{"formula": "NdOCl", "space_group": "P4/nmm", "property": "orbital make-up of the electronic states", "method": {"name": "r²SCAN, with Löwdin's projections of the states", "program": "our DFT code", "known_error": "In our tests on 61 crystals, our DFT code and VASP agreed within 0.05 eV on a centre and 1 point on a share nine times in ten, but another choice of orbitals often changes a share by 10 to 60% of itself, and typically moves a centre by 0.1 eV, or by 0.3 for an early metal's d and 0.7 for a metal's p."}, "notes": ["Our DFT code projects the states on free atoms' orbitals, made orthogonal by Löwdin's method, and our own script averages over energy, so counts and shares are approximate.", "A shell's centre is the mean energy of the middle 80% of its filled states, over all its element's atoms, and its marks are the means around their 10% and 90% points. Its count includes its share of the bonds, so a formally empty shell has one too.", "What a shell has below the lowest energy that is counted, as in the 2s bands of N, O and F, is left out, so its count can be short.", "Energies are from the valence-band top, and states are counted down to −12 eV. A shell may have gaps between its marks, so its centre is a mean and needn't be a level. Weight in a distant band can pull a mark far out, and the centre too.", "The shares of the highest filled and the lowest empty state are means over any states that are degenerate with them. Those within 0.3 eV can differ, since a flatter band nearby can outweigh that state.", "The rest of the states lies in shells that aren't named, such as most elements' outer s, or in no orbital, as between the atoms. Most metals' empty p shells aren't projected on, so their neighbours' counts and shares take in part of that weight.", "The d shell of Nd is wide enough to take in part of the neighbours' states, so its weight in the filled states can be too high.", "The remaining notes are on the crystal's structure and ground state.", "Nd is calculated as trivalent, with its 4f electrons held in the core, so their moment and levels are left out. Its PAW file is pslibrary's, regenerated with an added f projector that was set by agreement with VASP.", "The gap in r²SCAN is usually too narrow, but the 4f levels that are left out, above all Pr's and Tb's, can really lie inside a wide gap, and make the real one narrower still."], "values": {"filled_shells": {"Nd 5d": {"electrons_per_atom": 1.2, "centre_eV": -1.97, "lower_mark_eV": -3.2, "upper_mark_eV": -0.7}, "O 2p": {"electrons_per_atom": 4.8, "centre_eV": -1.14, "lower_mark_eV": -2.4, "upper_mark_eV": -0.2}, "Cl 3p": {"electrons_per_atom": 5.5, "centre_eV": -1.97, "lower_mark_eV": -3.2, "upper_mark_eV": -0.6}}, "shares_within_0.3_eV_of_the_valence_band_top_percent": {"O 2p": 80, "Cl 3p": 13, "Nd 5d": 4, "the rest": 3}, "shares_within_0.3_eV_of_the_conduction_band_bottom_percent": {"Nd 5d": 71, "O 2p": 1, "the rest": 28}, "shares_of_the_highest_filled_state_percent": {"O 2p": 74, "Cl 3p": 20, "Nd 5d": 4, "the rest": 2}, "shares_of_the_lowest_empty_state_percent": {"Nd 5d": 71, "the rest": 29}}, "structure": {"origin_choice": 2, "cell": {"a": 4.051, "c": 6.805}, "sites": [["Nd", "2c", 0.25, 0.25, 0.1739], ["O", "2a", 0.75, 0.25, 0], ["Cl", "2c", 0.25, 0.25, 0.6284]], "relaxed_in": "r²SCAN", "starting_structure": "a measured one from the Crystallography Open Database"}, "ground_state": {"method": "r²SCAN", "program": "our DFT code", "energy_above_hull_meV_per_atom": 0, "magnetic_order_without_4f_moments": "none"}, "run_times": {"this_property": ["Our DFT code, r²SCAN single point with density of states (6 atoms, 144 k-points, 1,568-point k-mesh for the density of states): 19 s on 4 vCPUs (AMD EPYC)."]}}